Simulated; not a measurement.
{"material": "KTaO₃/YScO₃ on LaGaO₃(001)", "family": "junctions of perovskite oxides", "design": {"substrate": "LaGaO3", "face": "001", "first": "KTaO3", "second": "YScO3"}, "junction": "KTaO₃/YScO₃ on LaGaO₃(001)", "structure": "perovskite", "substrate": "LaGaO₃", "face": "(001)", "method": {"program": "dft", "version": "0.2.0 for most permittivities and relaxations of superlattices", "settings": "PAW at 520 eV. Each layer is relaxed in r²SCAN as a strained bulk crystal. Its band edges are those of a dielectric-dependent hybrid, which is PBE0 with its share of exact exchange set once to the inverse of the layer's electronic permittivity in r²SCAN. r²SCAN adds the shifts from a finer k-mesh and from spin–orbit coupling. The potentials at the atoms of an r²SCAN superlattice line up the two layers, whose middles are held while the interfaces relax, and the barriers are the mean of its two interfaces'."}, "check_against_measurements": {"summary": "The barrier for holes was compared with five measured junctions (Schafranek et al., 2011; Treske et al., 2015; Baniecki et al., 2017; Kim et al., 2019; Hoffmann et al., 2026), which are too few for a verdict. Two of the five are photoemission values that their authors think 0.3 and 0.4 eV too small, and two more junctions were left out since laboratories disagree. Its mean error was 0.58 eV in a value, more than the measured values' mean size of 0.34 eV, and 0.43 eV in a change between two junctions, which beats predicting no change (0.73 eV) only through one of the five. Two barriers calculated as 1.1 eV were measured as 0.16 and 0.30 eV, and one calculated as −0.54 eV as 0.15 eV. HSE06, which hadn't been chosen beforehand, did better on the same five, with 0.37 eV in a value and 0.16 eV in a change. The barrier for electrons did worse than predicting no change, with a mean error of 1.2 eV on six junctions, whose values were derived from valence offsets and gaps, or from tunnelling fits that their authors call underestimates (Kim et al., 2017 and 2019; Cho et al., 2021). Alloys and the gaps are unchecked.", "properties": {"barrier for holes": {"bar": "missed, with too few cases, an error in a change of 0.43 eV, against a bar of 0.35 and 0.73 for predicting no change, and an error in a value of 0.58 eV, against a bar of 0.17", "least_change_taken_as_resolved": "0.75 eV"}}, "failed": {"barrier for electrons": "an error in a change of 0.83 eV, against a bar of 0.13 and 0.27 for predicting no change"}}, "warnings": "An alloy is one small ordered cell, the interfaces are undoped, and the atoms don't vibrate. Whether a layer could be grown, or would relax its strain, separate or take another structure, is untested. Each bulk layer keeps a centre of inversion, so a ferroelectric is calculated unpolarised. The superlattice's free planes can polarise. In five junctions with a titanate, barring their moves in the plane changed the r²SCAN line-up by up to 0.05 eV. Relaxed in the DFT code's r²SCAN, eleven alloys' lattice constants lay from 0.1% below to 0.8% above the interpolated ones, so an alloy's strains can be out by that much. Two B cations in equal amounts are in rock-salt order, whose gap may be far from a random alloy's. The layers share an AO plane at one interface and a BO₂ plane at the other, and the barriers are the mean of the two. Those planes leave no charge even where the cations' valences differ, so any electron gas is left out.", "definitions": "The barrier for electrons is the second layer's conduction edge less the first's, and that for holes is the first's valence edge less the second's. Of the four methods, the last is the result, and the only one that the check against measurements speaks of. The substrate only sets the lattice in the plane. Strain is positive under tension, against a lattice that in an alloy is interpolated linearly between calculated ones.", "barriers_from_the_first_layer_into_the_second_eV": {"r²SCAN": {"electrons": 2.627, "holes": -0.289}, "HSE06": {"electrons": 2.931, "holes": -0.262}, "dielectric-dependent hybrid": {"electrons": 2.981, "holes": -0.123}, "that hybrid with spin–orbit coupling": {"electrons": 3.124, "holes": -0.126}}, "calculated_alignment": "staggered (type II)", "layers": [{"material": "KTaO₃", "is_an_ordered_model_of_an_alloy": false, "strains_along_the_cell_vectors_in_the_plane_percent": [-2.37, -2.37], "principal_strains_in_the_plane_percent": [-2.37, -2.37], "strain_along_the_growth_percent": 0.9, "mean_bonds_A": {"Ta–O": 1.969}, "mean_B_O_B_angles_degrees": {"in the plane": 179.7, "across the plane": 179.9}, "electronic_permittivity_r2scan": 4.85, "share_of_exact_exchange": 0.206, "orbitals_of_the_edges_r2scan": {"valence": {"O 2p": 0.999}, "conduction": {"Ta 5d": 1.0}}, "gap_eV": {"r²SCAN": 2.686, "HSE06": 3.647, "dielectric-dependent hybrid": 4.006, "that hybrid with spin–orbit coupling": 3.861}, "structure_before_relaxing_A": {"symbols": ["O", "O", "O", "O", "O", "O", "O", "O", "O", "O", "O", "O", "Ta", "Ta", "Ta", "Ta", "K", "K", "K", "K"], "cell": [[5.509, 0.0, 0.0], [0.0, 5.509, 0.0], [0.0, 0.0, 8.095902]], "positions": [[1.239525, 1.514975, -0.202408], [3.994025, 1.239525, 0.202408], [1.514975, 4.269475, -0.202408], [4.269475, 3.994025, 0.202408], [0.275436, 0.0, 2.023976], [2.479064, 2.7545, 2.023976], [1.239525, 1.514975, 4.250359], [3.994025, 1.239525, 3.845543], [1.514975, 4.269475, 4.250359], [4.269475, 3.994025, 3.845543], [-0.275436, 0.0, 6.071927], [3.029936, 2.7545, 6.071927], [0.0, 0.0, 0.0], [2.7545, 2.7545, 0.0], [0.0, 0.0, 4.047951], [2.7545, 2.7545, 4.047951], [2.7545, 0.0, 2.023976], [0.0, 2.7545, 2.023976], [2.7545, 0.0, 6.071927], [0.0, 2.7545, 6.071927]]}, "structure_after_relaxing_A": {"symbols": ["O", "O", "O", "O", "O", "O", "O", "O", "O", "O", "O", "O", "Ta", "Ta", "Ta", "Ta", "K", "K", "K", "K"], "cell": [[5.509, 0.0, 0.0], [0.0, 5.509, 0.0], [0.0, 0.0, 8.051858]], "positions": [[1.374094, 1.380402, 8.050856], [4.128594, 1.374098, 0.001003], [1.380406, 4.134902, 8.050856], [4.134906, 4.128598, 0.001003], [0.001052, 0.000181, 2.012965], [2.753448, 2.754681, 2.012965], [1.374094, 1.380402, 4.026932], [4.128594, 1.374098, 4.024926], [1.380406, 4.134902, 4.026932], [4.134906, 4.128598, 4.024926], [5.507948, -0.000181, 6.038894], [2.755552, 2.754319, 6.038894], [0.0, 0.0, 0.0], [2.7545, 2.7545, 0.0], [0.0, 0.0, 4.025929], [2.7545, 2.7545, 4.025929], [2.754632, -6e-06, 2.012965], [-0.000132, 2.754494, 2.012965], [2.754368, 6e-06, 6.038894], [0.000132, 2.754506, 6.038894]]}}, {"material": "YScO₃", "is_an_ordered_model_of_an_alloy": false, "strains_along_the_cell_vectors_in_the_plane_percent": [-1.17, -1.17], "principal_strains_in_the_plane_percent": [-1.17, -1.17], "strain_along_the_growth_percent": 1.49, "mean_bonds_A": {"Sc–O": 2.092}, "mean_B_O_B_angles_degrees": {"in the plane": 140.8, "across the plane": 138.1}, "electronic_permittivity_r2scan": 4.34, "share_of_exact_exchange": 0.23, "orbitals_of_the_edges_r2scan": {"valence": {"O 2p": 0.965, "Y 4p": 0.006, "Y 4d": 0.025}, "conduction": {"O 2p": 0.058, "Sc 3d": 0.843, "Y 4d": 0.099}}, "gap_eV": {"r²SCAN": 5.024, "HSE06": 6.316, "dielectric-dependent hybrid": 6.864, "that hybrid with spin–orbit coupling": 6.859}, "structure_before_relaxing_A": {"symbols": ["O", "O", "O", "O", "O", "O", "O", "O", "O", "O", "O", "O", "Sc", "Sc", "Sc", "Sc", "Y", "Y", "Y", "Y"], "cell": [[5.509, 0.0, 0.0], [0.0, 5.509, 0.0], [0.0, 0.0, 7.938675]], "positions": [[1.239525, 1.514975, -0.198463], [3.994025, 1.239525, 0.198463], [1.514975, 4.269475, -0.198463], [4.269475, 3.994025, 0.198463], [0.275456, 0.0, 1.984669], [2.479044, 2.7545, 1.984669], [1.239525, 1.514975, 4.1678], [3.994025, 1.239525, 3.770875], [1.514975, 4.269475, 4.1678], [4.269475, 3.994025, 3.770875], [-0.275456, 0.0, 5.954007], [3.029956, 2.7545, 5.954007], [0.0, 0.0, 0.0], [2.7545, 2.7545, 0.0], [0.0, 0.0, 3.969338], [2.7545, 2.7545, 3.969338], [2.7545, 0.0, 1.984669], [0.0, 2.7545, 1.984669], [2.7545, 0.0, 5.954007], [0.0, 2.7545, 5.954007]]}, "structure_after_relaxing_A": {"symbols": ["O", "O", "O", "O", "O", "O", "O", "O", "O", "O", "O", "O", "Sc", "Sc", "Sc", "Sc", "Y", "Y", "Y", "Y"], "cell": [[5.509, 0.0, 0.0], [0.0, 5.509, 0.0], [0.0, 0.0, 8.000298]], "positions": [[1.08215, 1.673383, 7.447073], [3.83665, 1.081117, 0.553225], [1.67235, 4.427883, 7.447073], [4.42685, 3.835617, 0.553225], [0.706892, 0.295618, 2.000075], [2.047608, 3.050118, 2.000075], [1.08215, 1.673383, 4.553374], [3.83665, 1.081117, 3.446924], [1.67235, 4.427883, 4.553374], [4.42685, 3.835617, 3.446924], [4.802108, -0.295618, 6.000224], [3.461392, 2.458882, 6.000224], [0.0, -0.0, -0.0], [2.7545, 2.7545, -0.0], [0.0, 0.0, 4.000149], [2.7545, 2.7545, 4.000149], [2.860483, -0.307611, 2.000075], [-0.105983, 2.446889, 2.000075], [2.648517, 0.307611, 6.000224], [0.105983, 3.062111, 6.000224]]}}], "superlattice": {"thicknesses_A": {"KTaO₃": 22.1, "YScO₃": 26.0}, "atoms_held": [1, 3, 6, 8, 11, 14, 17, 20, 23, 26, 29, 31, 34, 36, 39, 42, 45, 48, 51, 53, 56, 59, 63, 66, 70, 73, 76, 79, 82, 85, 89, 92, 95, 98, 102, 105, 108, 111, 115, 118], "structure_before_relaxing_A": {"symbols": ["O", "O", "O", "O", "O", "O", "O", "O", "O", "O", "O", "O", "O", "O", "O", "O", "O", "O", "O", "O", "O", "O", "O", "O", "O", "O", "O", "O", "O", "O", "O", "O", "O", "Ta", "Ta", "Ta", "Ta", "Ta", "Ta", "Ta", "Ta", "Ta", "Ta", "Ta", "K", "K", "K", "K", "K", "K", "K", "K", "K", "K", "K", "O", "O", "O", "O", "O", "O", "O", "O", "O", "O", "O", "O", "O", "O", "O", "O", "O", "O", "O", "O", "O", "O", "O", "O", "O", "O", "O", "O", "O", "O", "O", "O", "O", "O", "O", "O", "O", "O", "O", "Sc", "Sc", "Sc", "Sc", "Sc", "Sc", "Sc", "Sc", "Sc", "Sc", "Sc", "Sc", "Sc", "Y", "Y", "Y", "Y", "Y", "Y", "Y", "Y", "Y", "Y", "Y", "Y", "Y"], "cell": [[5.509, 0.0, 0.0], [0.0, 5.509, 0.0], [0.0, 0.0, 48.143578]], "positions": [[1.374094, 1.380402, 48.142576], [1.374094, 1.380402, 8.050856], [1.374094, 1.380402, 16.102714], [4.128594, 1.374098, 8.052861], [4.128594, 1.374098, 16.104719], [1.380406, 4.134902, 48.142576], [1.380406, 4.134902, 8.050856], [1.380406, 4.134902, 16.102714], [4.134906, 4.128598, 8.052861], [4.134906, 4.128598, 16.104719], [0.001052, 0.000181, 2.012965], [0.001052, 0.000181, 10.064823], [0.001052, 0.000181, 18.116681], [2.753448, 2.754681, 2.012965], [2.753448, 2.754681, 10.064823], [2.753448, 2.754681, 18.116681], [1.374094, 1.380402, 4.026932], [1.374094, 1.380402, 12.07879], [1.374094, 1.380402, 20.130648], [4.128594, 1.374098, 4.024926], [4.128594, 1.374098, 12.076784], [4.128594, 1.374098, 20.128642], [1.380406, 4.134902, 4.026932], [1.380406, 4.134902, 12.07879], [1.380406, 4.134902, 20.130648], [4.134906, 4.128598, 4.024926], [4.134906, 4.128598, 12.076784], [4.134906, 4.128598, 20.128642], [5.507948, 5.508819, 6.038894], [5.507948, 5.508819, 14.090752], [2.755552, 2.754319, 6.038894], [2.755552, 2.754319, 14.090752], [2.755552, 2.754319, 22.14261], [0.0, 0.0, -0.0], [0.0, 0.0, 8.051858], [0.0, 0.0, 16.103716], [2.7545, 2.7545, 8.051858], [2.7545, 2.7545, 16.103716], [0.0, 0.0, 4.025929], [0.0, 0.0, 12.077787], [0.0, 0.0, 20.129645], [2.7545, 2.7545, 4.025929], [2.7545, 2.7545, 12.077787], [2.7545, 2.7545, 20.129645], [2.754632, 5.508994, 2.012965], [2.754632, 5.508994, 10.064823], [2.754632, 5.508994, 18.116681], [5.508868, 2.754494, 2.012965], [5.508868, 2.754494, 10.064823], [5.508868, 2.754494, 18.116681], [2.754368, 6e-06, 6.038894], [2.754368, 6e-06, 14.090752], [0.000132, 2.754506, 6.038894], [0.000132, 2.754506, 14.090752], [0.000132, 2.754506, 22.14261], [1.08215, 1.673383, 23.589459], [1.08215, 1.673383, 31.589757], [1.08215, 1.673383, 39.590055], [3.83665, 1.081117, 24.695909], [3.83665, 1.081117, 32.696207], [3.83665, 1.081117, 40.696505], [3.83665, 1.081117, 0.553225], [1.67235, 4.427883, 23.589459], [1.67235, 4.427883, 31.589757], [1.67235, 4.427883, 39.590055], [4.42685, 3.835617, 24.695909], [4.42685, 3.835617, 32.696207], [4.42685, 3.835617, 40.696505], [4.42685, 3.835617, 0.553225], [0.706892, 0.295618, 26.142759], [0.706892, 0.295618, 34.143057], [0.706892, 0.295618, 42.143355], [2.047608, 3.050118, 26.142759], [2.047608, 3.050118, 34.143057], [2.047608, 3.050118, 42.143355], [1.08215, 1.673383, 28.696058], [1.08215, 1.673383, 36.696356], [1.08215, 1.673383, 44.696654], [3.83665, 1.081117, 27.589608], [3.83665, 1.081117, 35.589906], [3.83665, 1.081117, 43.590204], [1.67235, 4.427883, 28.696058], [1.67235, 4.427883, 36.696356], [1.67235, 4.427883, 44.696654], [4.42685, 3.835617, 27.589608], [4.42685, 3.835617, 35.589906], [4.42685, 3.835617, 43.590204], [4.802108, 5.213382, 22.14261], [4.802108, 5.213382, 30.142908], [4.802108, 5.213382, 38.143206], [4.802108, 5.213382, 46.143504], [3.461392, 2.458882, 30.142908], [3.461392, 2.458882, 38.143206], [3.461392, 2.458882, 46.143504], [0.0, 0.0, 24.142684], [0.0, 0.0, 32.142982], [0.0, 0.0, 40.14328], [2.7545, 2.7545, 24.142684], [2.7545, 2.7545, 32.142982], [2.7545, 2.7545, 40.14328], [2.7545, 2.7545, -0.0], [0.0, 0.0, 28.142833], [0.0, 0.0, 36.143131], [0.0, 0.0, 44.143429], [2.7545, 2.7545, 28.142833], [2.7545, 2.7545, 36.143131], [2.7545, 2.7545, 44.143429], [2.860483, 5.201389, 26.142759], [2.860483, 5.201389, 34.143057], [2.860483, 5.201389, 42.143355], [5.403017, 2.446889, 26.142759], [5.403017, 2.446889, 34.143057], [5.403017, 2.446889, 42.143355], [2.648517, 0.307611, 22.14261], [2.648517, 0.307611, 30.142908], [2.648517, 0.307611, 38.143206], [2.648517, 0.307611, 46.143504], [0.105983, 3.062111, 30.142908], [0.105983, 3.062111, 38.143206], [0.105983, 3.062111, 46.143504]]}, "structure_after_relaxing_A": {"symbols": ["O", "O", "O", "O", "O", "O", "O", "O", "O", "O", "O", "O", "O", "O", "O", "O", "O", "O", "O", "O", "O", "O", "O", "O", "O", "O", "O", "O", "O", "O", "O", "O", "O", "Ta", "Ta", "Ta", "Ta", "Ta", "Ta", "Ta", "Ta", "Ta", "Ta", "Ta", "K", "K", "K", "K", "K", "K", "K", "K", "K", "K", "K", "O", "O", "O", "O", "O", "O", "O", "O", "O", "O", "O", "O", "O", "O", "O", "O", "O", "O", "O", "O", "O", "O", "O", "O", "O", "O", "O", "O", "O", "O", "O", "O", "O", "O", "O", "O", "O", "O", "O", "Sc", "Sc", "Sc", "Sc", "Sc", "Sc", "Sc", "Sc", "Sc", "Sc", "Sc", "Sc", "Sc", "Y", "Y", "Y", "Y", "Y", "Y", "Y", "Y", "Y", "Y", "Y", "Y", "Y"], "cell": [[5.509, 0.0, 0.0], [0.0, 5.509, 0.0], [0.0, 0.0, 48.143578]], "positions": [[1.081759, 1.536762, 47.614173], [1.374094, 1.380402, 8.050856], [1.380821, 1.370965, 16.073386], [4.128594, 1.374098, 8.052861], [4.132009, 1.385586, 16.138071], [1.562341, 4.389169, 47.596289], [1.380406, 4.134902, 8.050856], [1.36309, 4.125233, 16.06314], [4.134906, 4.128598, 8.052861], [4.120164, 4.139937, 16.122573], [0.112719, 0.008462, 1.950209], [0.001052, 0.000181, 10.064823], [0.087421, -0.007187, 18.116929], [2.672239, 2.753889, 2.070272], [2.753448, 2.754681, 10.064823], [2.644319, 2.793903, 18.114101], [1.385703, 1.347006, 4.07164], [1.374094, 1.380402, 12.07879], [1.27499, 1.507798, 20.289475], [4.148358, 1.362064, 4.002671], [4.128594, 1.374098, 12.076784], [3.960898, 1.226309, 19.970943], [1.364564, 4.114798, 4.070382], [1.380406, 4.134902, 12.07879], [1.626162, 4.405932, 20.452149], [4.137558, 4.131214, 4.001533], [4.134906, 4.128598, 12.076784], [4.339865, 3.962602, 19.963721], [5.493528, 5.50289, 6.037873], [5.507948, 5.508819, 14.090752], [2.770344, 2.750141, 6.061501], [2.755552, 2.754319, 14.090752], [3.059078, 2.600906, 22.018863], [-0.091101, -0.002353, 0.011846], [0.0, 0.0, 8.051858], [0.00158, -0.000961, 16.101936], [2.7545, 2.7545, 8.051858], [2.742846, 2.758802, 16.095229], [0.010753, -0.017165, 4.073831], [0.0, 0.0, 12.077787], [-0.051642, 0.056348, 20.146241], [2.754746, 2.736547, 3.986137], [2.7545, 2.7545, 12.077787], [2.779465, 2.844215, 20.135937], [2.746103, 5.465419, 2.075178], [2.754632, 5.508994, 10.064823], [2.742535, 5.521279, 18.070687], [5.517476, 2.709712, 2.072047], [5.508868, 2.754494, 10.064823], [5.500553, 2.731797, 18.057749], [2.757752, -0.007762, 6.047679], [2.754368, 6e-06, 14.090752], [0.001083, 2.746496, 6.047323], [0.000132, 2.754506, 14.090752], [0.052932, 2.913567, 22.204286], [1.327334, 1.507916, 23.726501], [1.08215, 1.673383, 31.589757], [1.08223, 1.676362, 39.585013], [3.975161, 1.09713, 24.566032], [3.83665, 1.081117, 32.696207], [3.840877, 1.093727, 40.693891], [3.803868, 0.973562, 0.038405], [1.90178, 4.509223, 23.74019], [1.67235, 4.427883, 31.589757], [1.667385, 4.430301, 39.583487], [4.482462, 3.850228, 24.746778], [4.42685, 3.835617, 32.696207], [4.416041, 3.851153, 40.701087], [4.541251, 3.78415, 0.03792], [0.745903, 0.266285, 26.177399], [0.706892, 0.295618, 34.143057], [0.717634, 0.30887, 42.121281], [2.087273, 3.052193, 26.161255], [2.047608, 3.050118, 34.143057], [2.033994, 3.061463, 42.120707], [1.112264, 1.66199, 28.698472], [1.08215, 1.673383, 36.696356], [1.069593, 1.682553, 44.684286], [3.877823, 1.093264, 27.528846], [3.83665, 1.081117, 35.589906], [3.838279, 1.082374, 43.581373], [1.676303, 4.405652, 28.731029], [1.67235, 4.427883, 36.696356], [1.69178, 4.45025, 44.664504], [4.461807, 3.824193, 27.610709], [4.42685, 3.835617, 35.589906], [4.437561, 3.83197, 43.603366], [5.025262, 5.509301, 22.053713], [4.803182, 5.214922, 30.147137], [4.802108, 5.213382, 38.143206], [4.895562, 5.284426, 46.098147], [3.476846, 2.448763, 30.14599], [3.461392, 2.458882, 38.143206], [3.371219, 2.510003, 46.073262], [0.141689, -0.057394, 24.192918], [0.0, 0.0, 32.142982], [-0.00098, 0.006408, 40.129975], [2.774309, 2.762284, 24.210135], [2.7545, 2.7545, 32.142982], [2.750596, 2.760554, 40.132206], [2.793599, 2.786718, -0.023021], [0.022332, -0.008559, 28.148275], [0.0, 0.0, 36.143131], [0.03197, 0.005311, 44.095681], [2.784873, 2.760762, 28.149621], [2.7545, 2.7545, 36.143131], [2.723782, 2.760255, 44.106463], [2.922301, 5.218231, 26.060546], [2.860483, 5.201389, 34.143057], [2.867174, 5.206703, 42.133491], [5.443363, 2.430015, 26.16074], [5.403017, 2.446889, 34.143057], [5.39045, 2.452497, 42.131682], [2.73607, 0.34309, 22.286938], [2.649628, 0.304834, 30.150648], [2.648517, 0.307611, 38.143206], [2.6717, 0.323574, 46.127732], [0.120734, 3.063165, 30.131271], [0.105983, 3.062111, 38.143206], [0.036682, 3.055569, 46.122615]]}}, "run_times": ["r²SCAN relaxation of a strained layer in the DFT code, 4 runs (20 atoms): 25 to 47 s each on 16 vCPUs (AMD EPYC, Intel Xeon).", "r²SCAN bands and permittivity of a strained layer in the DFT code, 2 runs (20 atoms): 50 to 146 s each on 16 vCPUs (AMD EPYC).", "r²SCAN, HSE06, dielectric-dependent hybrid and spin–orbit levels of a strained layer in the DFT code, 2 runs (20 atoms): 190 to 201 s each on 16 vCPUs (AMD EPYC).", "r²SCAN relaxation of the superlattice (120 atoms): 314 s on 16 vCPUs (AMD EPYC)."]}